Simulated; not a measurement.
{"formula": "Y2MgPtO6", "space_group": "R3", "property": "electric field gradients and quadrupole couplings", "method": {"name": "r²SCAN", "program": "dft", "known_error": "In our tests on 74 crystals, 83 quadrupole couplings of various elements lay typically 10% from the measured ones, and within 25% four times in five, though small ones can be far off."}, "notes": ["The gradients are for atoms at rest. Vzz is the tensor's principal value of largest size. A coupling is the size of eQVzz/h, for the isotope's tabulated quadrupole moment Q (Stone, IAEA, INDC(NDS)-0833, 2021). A site's number counts its element's sites in the structure's order.", "Spin–orbit coupling is left out, which can move the gradients at and beside Pt. In our tests it moved some heavy elements' by next to nothing, and Bi's in Bi₂Se₃ by over half.", "The remaining notes are on the crystal's structure and ground state.", "In our tests on compounds of Rh, Ir, Pd, Pt or Au with oxygen or a halogen, the gap in r²SCAN was typically 30 to 50% narrower than HSE06's, which may itself be too wide."], "structure": {"cell": {"a": 5.499, "c": 13.657}, "sites": [["Y", "3a", 0, 0, 0], ["Y", "3a", 0, 0, 0.4965], ["Mg", "3a", 0, 0, 0.2251], ["Pt", "3a", 0, 0, 0.718], ["O", "9b", 0.0682, 0.3464, 0.7942], ["O", "9b", 0.0702, 0.7176, 0.2953]], "relaxed_in": "r²SCAN", "starting_structure": "a calculated one from the Alexandria database"}, "values": {"sites": {"Y1": {"Vzz_1e21_V_per_m2": 10.4, "asymmetry": 0.0}, "Y2": {"Vzz_1e21_V_per_m2": 10.8, "asymmetry": 0.0}, "Mg": {"Vzz_1e21_V_per_m2": 0.35, "asymmetry": 0.0, "Vzz_axis": "along c", "isotope": "25Mg", "quadrupole_coupling_size_MHz": 1.69, "highest_NQR_line_MHz": 0.506}, "Pt": {"Vzz_1e21_V_per_m2": null}, "O1": {"Vzz_1e21_V_per_m2": 11.1, "asymmetry": 0.13, "isotope": "17O", "quadrupole_coupling_size_MHz": 6.85, "highest_NQR_line_MHz": 2.05}, "O2": {"Vzz_1e21_V_per_m2": 11.0, "asymmetry": 0.17, "isotope": "17O", "quadrupole_coupling_size_MHz": 6.8, "highest_NQR_line_MHz": 2.03}}}, "ground_state": {"method": "r²SCAN", "program": "dft", "energy_above_hull_meV_per_atom": 81, "magnetic_order": "none"}, "notes_on_the_results": {"notes": ["In 10²¹ V/m², Vzz comes out as −0.34 (asymmetry 0.00) at Pt. That isn't given as a value, since it's what is left of large parts that cancel, on which our codes have disagreed.", "The remaining notes are on the crystal's structure and ground state.", "Another structure of this formula, one built by analogy with a form of Gd₂MgPtO₆, in space group P2_1/c, lies 60 meV per atom below the crystal."]}, "run_times": {"this_property": ["r²SCAN single point with electric field gradients (10 atoms, 7×7×7 k-mesh): 15 s on 4 vCPUs (AMD EPYC)."]}}